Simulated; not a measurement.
{"property": "binding of a point defect to a dislocation", "host": "AlN", "host_structure": "wurtzite", "dislocation": "threading mixed (a+c) dislocation", "burgers_vector": "1/3⟨11-23⟩, 5.87 Å long", "line": "[0001]", "glide_plane": "{1-100}", "form": "a bonding that the learned potential proposed, split or spread over 8 Å", "defect": "interstitial O", "series": ["Interstitials at the threading mixed (a+c) dislocation in AlN, by defect", "Interstitial O at the dislocations of AlN, by dislocation"], "definition": "The defect's energy in the perfect crystal less that at its best place found at the core, each over the same cell without it, so that a positive value means attraction. The defect is defined by the atoms added and removed, and may take any shape. The main value has the Fermi level at the middle of each method's own gap, and on each side the charge that HSE06 makes stable there, among those found. The cores' own bands keep their filling.", "cell": "A periodic cell of 672 atoms, 10.0 Å long along the line, has two straight dislocations of opposite sign. Each lies 17 Å from the nearest other, and the cell was strained to cancel its mean stress, except along the line. One dislocation takes the defect.", "method": "Plane-wave PAW DFT in our DFT code, at 0 K, with no vibrations or spin–orbit coupling. Every run has a cutoff of 330 eV (the middle of its fade, and below the program's default for many elements) and Gaussian smearing of 0.01 eV. r²SCAN relaxed the structures, at its own lattice. The values in HSE06 and a dielectric-dependent r²SCAN hybrid (23.6% exact exchange, which is 1/ε∞ in r²SCAN) are single points on those. Each supercell's energy follows our DFT code's search for lower electronic states, magnetic ones included. The reference is a perfect supercell of 672 atoms with the same length along the line. Forces are under 0.02 eV/Å, at the k-point (¼, ¼, ¼). Charged cells have Kumagai and Oba's correction, with r²SCAN's static permittivity (a mean of 8.2), and the two cells are aligned by the potential at the atoms farthest from the cores. A charge counts only where our own test finds its carriers bound to the defect, and not spread through the cell or along a core. A carrier that only a hybrid's own relaxation would trap is missed.", "search": "At the core the learned potential PET-MAD made 96 relaxations, from unlike hollows and other places and from random leaps. At each charge of the main search another learned potential relaxed 76 starts. In 184 more in all, the interstitial had changed places with a near atom. DFT relaxed 26 structures: the lowest of those, and at other charges its own lowest and some with a bond opened. The perfect crystal was searched likewise, with 33 in DFT.", "known_errors": "This kind of calculation missed its small check against measurements. In Si, r²SCAN binds neutral O 44% and neutral B 90% more strongly than measured, and neutral Au 53% more weakly, though measurements average over sites. A weaker check of sites, mostly against images of nitride alloys, passed with 9 of 10: in eight cases in GaN, AlN and diamond (four from one experiment) r²SCAN puts the solute on the observed side of the core, as its size alone would, and in GaN it picks the dislocation that gathers more Al, but not the one that gathers more Mg. Binding energies in other hosts, and the charge levels, are unchecked. In 15 repeats, a cell with 1.8 times the atoms changed r²SCAN's binding by 0.025 eV (3%) on average, and by up to 0.08 eV (20%) for a charged dopant in GaAs. In 5, a longer line changed it by 0.016 eV (1%) on average. In 29 random cases, two searches from different seeds, one twice as wide and neither with exchanges of atoms, gave main values within 0.05 eV in 25. For a vacancy and an interstitial in SiC they differed by 0.6 and 0.7 eV (19 and 66%). In 6 cases the energy at some charge differed by over 0.1 eV, so the other charges and the levels are less sure. On 67 bindings in 14 semiconductors, r²SCAN in VASP differed by 0.024 eV (2%) on average, and at most by 0.18 eV (43%), for Cu in InP. That leaves out five in which VASP ended in another spin state, and those in which it gave no value. In 58 tests of r²SCAN, PBEsol and RPBE on small cells, these settings gave forces within 0.5% of those at 600 eV with the default cores.", "charge": {"at_the_core": 0, "in_the_perfect_crystal": 0}, "binding_energy_eV": {"r²SCAN": 5.12, "HSE06": 5.09, "dielectric-dependent r²SCAN hybrid": 5.34}, "by_charge": {"+3": {"r²SCAN at the core": "not calculated", "r²SCAN in the perfect crystal": "4 Al at 1.89–1.97 Å, 1.0 μB, and metastable, as freeing carriers to a band gains 0.15 eV"}, "+2": {"r²SCAN at the core": "changes the other dislocation's bonds, probably by passing carriers to it", "r²SCAN in the perfect crystal": "4 Al at 1.91–1.97 Å, 2.0 μB"}, "+1": {"r²SCAN at the core": "3 Al at 1.79–1.82 Å, 1.0 μB", "r²SCAN in the perfect crystal": "4 Al at 1.93–1.97 Å, 1.0 μB", "binding_eV": {"r²SCAN": 5.43}}, "0": {"r²SCAN at the core": "3 Al at 1.78–1.80 Å, 0.0 μB", "r²SCAN in the perfect crystal": "1 N + 2 Al at 1.47–1.82 Å, 0.0 μB", "binding_eV": {"r²SCAN": 5.12, "HSE06": 5.09}}, "−1": {"r²SCAN at the core": "3 Al at 1.79–1.88 Å, 1.0 μB", "r²SCAN in the perfect crystal": "3 Al + 1 N at 1.74–2.03 Å, 1.0 μB", "binding_eV": {"r²SCAN": 5.39}}, "−2": {"r²SCAN at the core": "3 Al at 1.75–1.82 Å, 0.0 μB", "r²SCAN in the perfect crystal": "3 Al at 1.79 Å, 0.0 μB", "binding_eV": {"r²SCAN": 5.66, "HSE06": 5.57}}}, "charge_levels": {"about": "Transitions between the charges that count, in eV above the perfect crystal's valence edge, so with no shallow, hydrogen-like ones. HSE06 has only the charges that r²SCAN makes stable, or nearly so, in or near its gap, at the core or in the crystal. The core's are given only within the window in which the clean core stays neutral, as judged by the clean array's bands and by opening or forming a bond to trap two carriers, with like trials of one. Here it's narrowed by a deeper trap, which separate runs found by relaxing a guest's charged form without the guest.", "r²SCAN": {"crystal's_gap": 4.91, "in_the_perfect_crystal": {"+2/0": 1.23, "0/−2": 2.7}, "window": [0.9, 3.23], "at_the_core": {"+1/0": 1.24, "0/−2": 2.43}, "binding_eV_with_the_Fermi_level_at_the_window's_ends": [4.8, 5.66]}, "HSE06": {"crystal's_gap": 5.59, "in_the_perfect_crystal": {"+3/+2": 0.32, "+2/0": 1.78, "0/−2": 3.32}, "window": [1.35, 3.78], "at_the_core": {"+1/0": 1.81, "0/−2": 3.08}, "binding_eV_with_the_Fermi_level_at_the_window's_ends": [4.7, 5.57]}}, "by_place": {"about": "r²SCAN's binding at each unlike place that it relaxed, with the charge 0 there and in the perfect crystal.", "columns": ["x from the core's middle (Å)", "y", "the clean site's volume (% over the crystal's)", "nearest atoms", "binding (eV)"], "rows": [[-2.4, -2.8, 5.1, "3 Al at 1.78–1.80 Å", 5.12], [-0.7, -4.1, 9.4, "3 Al at 1.80–1.89 Å", 4.97], [-0.1, 4.4, -3.7, "3 Al at 1.77–1.85 Å", 4.44], [0.4, -3.4, 11.2, "1 N + 1 Al at 1.50–1.77 Å", 3.6], [0.4, -2.8, 10.8, "3 Al at 1.76–1.88 Å, with 2 μB, for 0 in the crystal"], [-1.2, -3.1, 9.4, "1 N + 1 Al at 1.49–1.76 Å", 3.29], [-0.6, -3.4, 11.2, "1 N + 2 Al at 1.51–1.82 Å", 3.17]]}, "structures_in_r²SCAN": {"about": "Of the main states. Atoms are given in Å from the guest, with z along the line, and at the core y normal to {1-100}. The crystal's nearest neighbours are 1.89 Å apart. An interstitial's clean site is the six nearest atoms of the clean cell. A Löwdin charge depends on its basis, and suits only a comparison of the two places.", "clean_core": {"period_ang": 4.98, "in_4.98_ang_of_line": {"rings_of_3_4_5_or_7_atoms": {"4": 2}, "atoms_without_their_four_usual_neighbours": {"Al bonded to 3 N": 2, "N bonded to 3 Al": 2}}, "shortest_and_longest_bonds_ang": {"Al–N": [1.78, 2.21]}, "least_and_greatest_bond_angle_deg": [82, 145]}, "at_the_core": {"ang_from_the_core's_middle": 3.7, "side": "away from the extra half-plane (stretched)", "clean_site's_Voronoi_volume_percent_over_the_crystal's": 5.1, "electron's_potential_energy_at_the_clean_site_over_the_far_atoms'_eV": 0.03, "nearest_atoms": "3 Al at 1.78–1.80 Å", "host_atoms_that_moved_over_0.3_bonds": 1, "Lowdin_charge_e": -0.82, "moment_added_to_the_cell_muB": 0.0, "atoms": ["O 0.00 0.00 0.00", "Al 0.10 1.72 0.43", "Al 0.26 -0.13 -1.76", "Al -1.15 -1.13 0.79", "N -2.75 -0.32 0.06", "N 1.87 -1.14 -1.70", "N 0.17 1.54 2.32", "N 2.69 -0.55 -0.55", "N -1.15 -1.21 -2.30", "N -1.50 2.48 -0.23", "N 0.10 1.60 -2.63", "N -1.00 -1.17 2.70", "N 1.45 2.73 -0.35", "N -0.89 -2.96 0.37", "Al 2.72 -1.13 1.29", "Al -2.75 -0.30 -1.84", "Al -2.95 1.52 0.47", "Al 0.58 -0.23 3.33"]}, "in_the_perfect_crystal": {"nearest_atoms": "1 N + 2 Al at 1.47–1.82 Å", "host_atoms_that_moved_over_0.3_bonds": 0, "Lowdin_charge_e": -0.52, "moment_added_to_the_cell_muB": 0.0, "relaxation_volume_from_the_cell's_pressure_ang3": 9.0, "atoms": ["O 0.00 0.00 0.00", "N 0.67 0.39 1.25", "Al 0.47 0.27 -1.65", "Al -1.07 -0.62 1.34", "N -1.13 -0.66 -1.97", "Al 0.56 2.22 1.41", "Al 2.20 -0.63 1.41", "N -2.61 0.29 0.72", "N -1.05 -2.41 0.72", "Al -2.58 0.28 -1.20", "Al -1.05 -2.38 -1.20", "N 0.54 2.12 -1.85", "N 2.11 -0.60 -1.85", "N -1.01 2.99 0.72", "N 2.08 -2.37 0.72", "Al -1.01 2.98 -1.19", "Al 2.07 -2.37 -1.19"]}}, "run_times": ["r²SCAN relaxation of the host alone in the dipole's cell, with a search for lower electronic states, in our DFT code (672 atoms): 486 s on 16 vCPUs (AMD EPYC).", "a search of a defect's sites and shapes, with the learned potential PET-MAD, 2 runs (672 atoms): 332 to 474 s each on 16 vCPUs (Intel Xeon).", "r²SCAN relaxation of the defect in the dipole's cell, with a search for lower electronic states, in our DFT code, 26 runs (673 atoms): 23 to 176 s each on one H100.", "relaxations with a learned potential, and not DFT, 18 runs (673 atoms): 8 to 56 s each on one shared H100.", "r²SCAN relaxation of the host after the guest has left, in the dipole's cell, with a search for lower electronic states, in our DFT code, 10 runs (672 atoms): 23 to 39 s each on one H100.", "HSE06 single point of the defect in the dipole's cell, with a search for lower electronic states, in our DFT code, 3 runs (673 atoms): 43 to 49 s each on one H100.", "HSE06 single point of the host alone in the dipole's cell, with a search for lower electronic states, in our DFT code (672 atoms): 36 s on one H200.", "r²SCAN relaxation of carriers that the clean core traps, in the dipole's cell, with a search for lower electronic states, in our DFT code, 10 runs (672 atoms): 602 to 3,922 s each on 16 vCPUs (AMD EPYC, Intel Xeon).", "HSE06 single point of carriers that the clean core traps, in the dipole's cell, with a search for lower electronic states, in our DFT code, 2 runs (672 atoms): 37 to 50 s each on one H200.", "r²SCAN relaxation of the host after the guest has left, in the dipole's cell, with a search for lower electronic states, in our DFT code (672 atoms): 1,086 s on 16 vCPUs (Intel Xeon).", "HSE06 single point of carriers that the clean core traps, in the dipole's cell, with a search for lower electronic states, in our DFT code, 4 runs (672 atoms): 1,436 to 2,015 s each on 32 vCPUs (Intel Xeon).", "dielectric-dependent r²SCAN hybrid single point of the defect in the dipole's cell, with a search for lower electronic states, in our DFT code (673 atoms): 64 s on one H100.", "dielectric-dependent r²SCAN hybrid single point of the host alone in the dipole's cell, with a search for lower electronic states, in our DFT code (672 atoms): 53 s on one H200.", "r²SCAN relaxation of the host alone in the perfect supercell, with a search for lower electronic states, in our DFT code (672 atoms): 371 s on 16 vCPUs (AMD EPYC).", "r²SCAN relaxation of the defect in the perfect supercell, with a search for lower electronic states, in our DFT code, 33 runs (673 atoms): 23 to 155 s each on one H100.", "HSE06 single point of the defect in the perfect supercell, with a search for lower electronic states, in our DFT code, 4 runs (673 atoms): 41 to 65 s each on one H100.", "HSE06 single point of the host alone in the perfect supercell, with a search for lower electronic states, in our DFT code (672 atoms): 45 s on one H200.", "dielectric-dependent r²SCAN hybrid single point of the defect in the perfect supercell, with a search for lower electronic states, in our DFT code (673 atoms): 54 s on one H100.", "dielectric-dependent r²SCAN hybrid single point of the host alone in the perfect supercell, with a search for lower electronic states, in our DFT code (672 atoms): 54 s on one H200."]}